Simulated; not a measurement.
{"material": "Hf0.25Zr0.75O2 with La on 12.5% of the cation sites and compensating vacancies on 3.12% of the O sites, stress-free", "wanted": "its permittivity, stiffness and piezoelectric constants", "series": ["Fluorite oxides with 4 La on cation sites and 2 anion vacancies, in a cell of 32 formula units, stress-free: the host changes", "Hf0.25Zr0.75O2 with 4 X on cation sites and 2 anion vacancies, in a cell of 32 formula units, stress-free: the element X changes", "Hf0.25Zr0.75O2 with 2n La on cation sites and n anion vacancies, in a cell of 32 formula units, stress-free: the number n changes"], "method": "Plane-wave PAW DFT in our DFT code, at 0 K, in a neutral periodic cell of 32 formula units, Zr21Hf7La4O62, with a smooth cutoff centred at 570 eV (510 in HSE06). Structures were searched with the learned potential PET-MAD, and relaxed on the forces of r²SCAN+rVV10. The cations are in one fixed quasi-random arrangement. Vacancies and guest anions are on the lowest sites that a search of each stress-free phase found. The search for the tetragonal phase leans against forms in which Hf and Zr lose their eighth bond, so such a form can lie lower. The cell's edges are relaxed and its angles held, but for the monoclinic one. Values in r²SCAN, PBEsol, LDA and HSE06 are each relaxed again in that functional, on its own lattice. Gaps are between the last filled and the first empty level on four k-points that include Γ, after a search for lower electronic states. Optical permittivities and Born charges are by perturbation theory, on k-points that our DFT code refines. The ions' harmonic response, the stiffness and the Berry phases are by finite differences on the k-point (¼, ¼, ¼), and in HSE06 on those four points.", "definitions": "Permittivities are relative and at fixed strain, stiffnesses are at fixed field, and piezoelectric constants are the proper ones. All are those of one domain, with no part from moving walls, hopping defects or a change of phase. Axes 1, 2 and 3 are x, y and z, which lie along or near each cell's a, b and c. In the polar phase a is the long axis, and c points along the polarisation as counted from the fluorite structure. The tetragonal phase has a cell like the fluorite's, and its fourfold axis is that of its largest shift, which is usually a. d33f is along c, with the plane across it clamped. A mean is a third of the trace. The effective polar frequency is that at which one vibration with all the Born charges' strength would give the ions' part of the permittivity. The shifts are means along axis 3, for a field or a strain along it, and linearity is tested only there. Coordinations are Hoppe's effective ones.", "known_errors": ["Mean errors of r²SCAN+rVV10 against measurements at room temperature, with marks that were set beforehand: monoclinic and polar fluorites' static permittivity, 17% on 4 values (mark 25%); bulk yttria-stabilised zirconia's static permittivity, 21% on 4 values (mark 20%) and 44% on 1 change with doping, which misses; doped tetragonal and cubic films' static permittivity, 41% on 6 values (mark 25%), which misses; yttria-stabilised zirconia's optical permittivity, 9% on 1 value (mark 10%).", "For HfO2 and its alloys alone, the sizes were off by these amounts: static permittivity −31 to +145% (8 values).", "For ZrO2 and its alloys alone, the sizes were off by these amounts: static permittivity −11 to +27% (6 values); optical permittivity +9% (1 value).", "Laboratories differ by up to about half on these permittivities. Stiffnesses, piezoelectric constants, strained films and uncompensated vacancies weren't checked against measurements.", "Against denser k-meshes, in one or two doped cells, the semilocal permittivities, stiffnesses and e33 moved by 0.2% at most, and the shears' e by under 2%, but the one k-point splits tetragonal HfO2's two equal principal values by up to 6%.", "In 16 polar cells VASP, along our DFT code's patterns of shifts, differed on average by 2.9% in the ions' part of ε33, 3.7% in e33 and 0.6% in C33.", "In 3 doped hafnias, the standard deviation between two or three quasi-random arrangements was 0 to 2% in the monoclinic phase's mean static permittivity, 1 to 5% in the polar one's, 18 to 39% in the tetragonal one's and 7 to 43% in e33.", "In 5 doped zirconias, the standard deviation between two or three quasi-random arrangements was 0 to 1% in the monoclinic phase's mean static permittivity, 1 to 10% in the polar one's, 2 to 7% in the tetragonal one's and 3 to 32% in e33."], "doubts": ["Some of these results are doubtful; see the notes after them."], "phases": {"polar orthorhombic (Pca2₁)": {"mean_static_permittivity": {"r²SCAN+rVV10": 28.4, "r²SCAN": 29.4, "PBEsol": 30.1, "LDA": 29.6, "HSE06": 28.4}, "static_permittivity_11_22_33": {"r²SCAN+rVV10": [23.8, 29.4, 32.1], "r²SCAN": [24.0, 31.0, 33.3], "PBEsol": [25.0, 31.6, 33.7], "LDA": [24.2, 29.8, 34.8], "HSE06": [23.1, 29.6, 32.5]}, "mean_optical_permittivity": {"r²SCAN+rVV10": 4.88, "r²SCAN": 4.85, "PBEsol": 5.31, "LDA": 5.31, "HSE06": 4.52}, "e33_C_per_m2": {"r²SCAN+rVV10": -0.56, "r²SCAN": -0.56, "PBEsol": -0.36, "LDA": -0.4, "HSE06": -0.58}, "e31_C_per_m2": {"r²SCAN+rVV10": -0.2, "r²SCAN": -0.62, "PBEsol": -0.09, "LDA": 0.59, "HSE06": -0.86}, "e32_C_per_m2": {"r²SCAN+rVV10": -0.72, "r²SCAN": -0.84, "PBEsol": -0.63, "LDA": -0.5, "HSE06": -0.87}, "e15_C_per_m2": {"r²SCAN+rVV10": 0.12, "r²SCAN": 0.01, "PBEsol": 0.14, "LDA": 0.23, "HSE06": -0.03}, "e24_C_per_m2": {"r²SCAN+rVV10": 0.62, "r²SCAN": 0.63, "PBEsol": 0.72, "LDA": 0.8, "HSE06": 0.58}, "d33_pm_per_V": {"r²SCAN+rVV10": -1.0, "r²SCAN": -0.6, "PBEsol": -0.6, "LDA": -1.3, "HSE06": -0.6}, "d31_pm_per_V": {"r²SCAN+rVV10": 0.3, "r²SCAN": -1.4, "PBEsol": 0.6, "LDA": 3.0, "HSE06": -2.6}, "d32_pm_per_V": {"r²SCAN+rVV10": -1.7, "r²SCAN": -1.6, "PBEsol": -1.7, "LDA": -1.8, "HSE06": -1.4}, "d15_pm_per_V": {"r²SCAN+rVV10": 2.0, "r²SCAN": 0.1, "PBEsol": 2.7, "LDA": 3.7, "HSE06": -0.6}, "d24_pm_per_V": {"r²SCAN+rVV10": 9.1, "r²SCAN": 9.6, "PBEsol": 11.2, "LDA": 12.2, "HSE06": 8.4}, "d33f_pm_per_V": {"r²SCAN+rVV10": -1.53, "r²SCAN": -1.56, "PBEsol": -1.02, "LDA": -1.04, "HSE06": -1.62}, "C11_C22_C33_GPa": {"r²SCAN+rVV10": [303, 376, 365], "r²SCAN": [274, 367, 355], "PBEsol": [290, 365, 353], "LDA": [335, 391, 377], "HSE06": [263, 374, 359]}, "C23_C13_C12_GPa": {"r²SCAN+rVV10": [136, 104, 124], "r²SCAN": [128, 89, 111], "PBEsol": [133, 100, 120], "LDA": [149, 125, 139], "HSE06": [125, 77, 104]}, "C44_C55_C66_GPa": {"r²SCAN+rVV10": [68, 61, 78], "r²SCAN": [66, 55, 74], "PBEsol": [64, 57, 74], "LDA": [66, 64, 81], "HSE06": [68, 52, 73]}, "Hill_bulk_and_shear_moduli_GPa": {"r²SCAN+rVV10": [195, 83], "r²SCAN": [181, 80], "PBEsol": [189, 80], "LDA": [213, 85], "HSE06": [175, 80]}, "gap_eV": {"r²SCAN+rVV10": 4.04, "r²SCAN": 4.09, "PBEsol": 3.57, "LDA": 3.54, "HSE06": 5.26}, "lattice_constants_A": {"r²SCAN+rVV10": [5.266, 5.13, 5.186], "r²SCAN": [5.287, 5.141, 5.2], "PBEsol": [5.251, 5.12, 5.174], "LDA": [5.199, 5.084, 5.134], "HSE06": [5.277, 5.129, 5.187]}, "what_explains_them_in_r²SCAN+rVV10": {"volume_per_cation_site_A3": 35.02, "density_g_per_cm3": 6.982, "by_element": {"La": {"coordination": 7.3, "bond_A": 2.428, "bader_charge_e": 2.15, "mean_born_charge_e": 4.25, "shift_against_O_pm_per_MV_per_cm": 1.13, "shift_against_O_pm_per_percent_of_strain": -0.92}, "Zr": {"coordination": 6.5, "bond_A": 2.148, "bader_charge_e": 2.68, "mean_born_charge_e": 5.33, "shift_against_O_pm_per_MV_per_cm": 1.28, "shift_against_O_pm_per_percent_of_strain": -0.47}, "Hf": {"coordination": 6.5, "bond_A": 2.123, "bader_charge_e": 2.72, "mean_born_charge_e": 5.22, "shift_against_O_pm_per_MV_per_cm": 1.05, "shift_against_O_pm_per_percent_of_strain": -0.41}, "O": {"coordination": 3.3, "bond_A": 2.157, "bader_charge_e": -1.35, "mean_born_charge_e": -2.67}}, "largest_shear_stress_that_the_held_shape_leaves_GPa": 0.5, "anions'_mean_polar_shift_A": 0.179, "vacancies'_and_guest_anions'_sites": [{"what": "anion vacancy", "bonded_sites": ["Hf", "Zr", "Zr"], "nearest_dopant_A": 3.5, "nearest_vacancy_A": 4.8}, {"what": "anion vacancy", "bonded_sites": ["Hf", "Zr", "Zr"], "nearest_dopant_A": 3.7, "nearest_vacancy_A": 4.8}], "effective_polar_frequency_per_cm": 265, "ions'_part_of_the_permittivity_33": {"linear": 27.2, "between fields of ±1 MV/cm": 27.5}, "with_the_ions_clamped": {"e33_C_per_m2": 0.41, "C33_GPa": 422}, "ions'_part_of_e33_C_per_m2": {"linear": -0.97, "between strains of ±0.5%": -0.97}}}, "tetragonal (P4₂/nmc)": {"mean_static_permittivity": {"r²SCAN+rVV10": 32.5, "r²SCAN": 35.7, "PBEsol": 36.2, "LDA": 32.9, "HSE06": 40.7}, "static_permittivity's_principal_values": {"r²SCAN+rVV10": [28.3, 31.4, 37.7], "r²SCAN": [29.9, 34.7, 42.4], "PBEsol": [30.2, 34.2, 44.2], "LDA": [29.6, 31.9, 37.3], "HSE06": [29.9, 36.9, 55.4]}, "mean_optical_permittivity": {"r²SCAN+rVV10": 4.92, "r²SCAN": 4.89, "PBEsol": 5.36, "LDA": 5.36, "HSE06": 4.56}, "Hill_bulk_and_shear_moduli_GPa": {"r²SCAN+rVV10": [203, 65]}, "gap_eV": {"r²SCAN+rVV10": 4.3, "r²SCAN": 4.32, "PBEsol": 3.8, "LDA": 3.82, "HSE06": 5.5}, "lattice_constants_A": {"r²SCAN+rVV10": [5.182, 5.166, 5.179], "r²SCAN": [5.194, 5.178, 5.197], "PBEsol": [5.169, 5.153, 5.164], "LDA": [5.125, 5.113, 5.12], "HSE06": [5.18, 5.166, 5.184]}, "share_of_Hf_and_Zr_with_eight_bonds_of_those_that_vacancies_allow": {"r²SCAN+rVV10": 0.43, "r²SCAN": 0.43, "PBEsol": 0.43, "LDA": 0.52, "HSE06": 0.52}, "what_explains_them_in_r²SCAN+rVV10": {"volume_per_cation_site_A3": 34.66, "density_g_per_cm3": 7.056, "by_element": {"La": {"coordination": 7.7, "bond_A": 2.444, "bader_charge_e": 2.15, "mean_born_charge_e": 4.23, "shift_against_O_pm_per_MV_per_cm": 1.13}, "Zr": {"coordination": 6.7, "bond_A": 2.155, "bader_charge_e": 2.69, "mean_born_charge_e": 5.38, "shift_against_O_pm_per_MV_per_cm": 1.48}, "Hf": {"coordination": 6.6, "bond_A": 2.134, "bader_charge_e": 2.72, "mean_born_charge_e": 5.24, "shift_against_O_pm_per_MV_per_cm": 0.98}, "O": {"coordination": 3.3, "bond_A": 2.167, "bader_charge_e": -1.36, "mean_born_charge_e": -2.69}}, "largest_shear_stress_that_the_held_shape_leaves_GPa": 0.7, "anions'_mean_tetragonal_shift_along_a_b_c_A": [0.1, 0.11, 0.15], "vacancies'_and_guest_anions'_sites": [{"what": "anion vacancy", "bonded_sites": ["Zr", "Zr", "Zr", "Zr"], "nearest_dopant_A": 4.2, "nearest_vacancy_A": 6.3}, {"what": "anion vacancy", "bonded_sites": ["Hf", "Zr", "Zr", "Zr"], "nearest_dopant_A": 4.2, "nearest_vacancy_A": 6.3}], "effective_polar_frequency_per_cm": 247, "ions'_part_of_the_permittivity_33": {"linear": 30.0, "between fields of ±1 MV/cm": 31.8}}}, "monoclinic (P2₁/c)": {"mean_static_permittivity": {"r²SCAN+rVV10": 20.3, "r²SCAN": 20.8, "PBEsol": 21.1, "LDA": 19.9, "HSE06": 20.1}, "static_permittivity's_principal_values": {"r²SCAN+rVV10": [17.5, 20.9, 22.5], "r²SCAN": [17.9, 21.4, 23.2], "PBEsol": [18.2, 21.7, 23.5], "LDA": [17.2, 20.4, 22.0], "HSE06": [17.5, 20.5, 22.2]}, "mean_optical_permittivity": {"r²SCAN+rVV10": 4.72, "r²SCAN": 4.68, "PBEsol": 5.11, "LDA": 5.12, "HSE06": 4.36}, "Hill_bulk_and_shear_moduli_GPa": {"r²SCAN+rVV10": [169, 80]}, "gap_eV": {"r²SCAN+rVV10": 4.04, "r²SCAN": 4.07, "PBEsol": 3.57, "LDA": 3.55, "HSE06": 5.2}, "lattice_constants_A": {"r²SCAN+rVV10": [5.344, 5.203, 5.262], "r²SCAN": [5.375, 5.223, 5.266], "PBEsol": [5.342, 5.201, 5.249], "LDA": [5.287, 5.16, 5.212], "HSE06": [5.372, 5.221, 5.249]}, "what_explains_them_in_r²SCAN+rVV10": {"angles_deg": [90.0, 90.0, 98.3], "volume_per_cation_site_A3": 36.19, "density_g_per_cm3": 6.757, "by_element": {"La": {"coordination": 6.6, "bond_A": 2.398, "bader_charge_e": 2.15, "mean_born_charge_e": 4.29, "shift_against_O_pm_per_MV_per_cm": 0.69}, "Zr": {"coordination": 6.5, "bond_A": 2.139, "bader_charge_e": 2.67, "mean_born_charge_e": 5.21, "shift_against_O_pm_per_MV_per_cm": 0.63}, "Hf": {"coordination": 6.5, "bond_A": 2.124, "bader_charge_e": 2.72, "mean_born_charge_e": 5.2, "shift_against_O_pm_per_MV_per_cm": 0.62}, "O": {"coordination": 3.3, "bond_A": 2.149, "bader_charge_e": -1.35, "mean_born_charge_e": -2.63}}, "largest_shear_stress_that_the_held_shape_leaves_GPa": 0.2, "vacancies'_and_guest_anions'_sites": [{"what": "anion vacancy", "bonded_sites": ["La", "Zr", "Zr"], "nearest_dopant_A": 2.1, "nearest_vacancy_A": 5.6}, {"what": "anion vacancy", "bonded_sites": ["Hf", "Zr", "Zr"], "nearest_dopant_A": 3.6, "nearest_vacancy_A": 5.6}], "effective_polar_frequency_per_cm": 321, "ions'_part_of_the_permittivity_33": {"linear": 16.1, "between fields of ±1 MV/cm": 16.1}}}}, "changes": {"from": "Hf0.25Zr0.75O2, stress-free", "the polar phase's mean static permittivity": {"r²SCAN+rVV10": 4.5, "r²SCAN": 4.7, "PBEsol": 4.8, "LDA": 6.0, "HSE06": 4.7, "methods_agree_on_the_sign": "yes"}, "the polar phase's e33, in C/m²": {"r²SCAN+rVV10": 1.03, "r²SCAN": 0.87, "PBEsol": 1.14, "LDA": 1.29, "HSE06": 0.8, "methods_agree_on_the_sign": "yes"}, "the polar phase's d33 with its plane clamped, in pm/V": {"r²SCAN+rVV10": 2.62, "r²SCAN": 2.13, "PBEsol": 3.03, "LDA": 3.41, "HSE06": 1.81, "methods_agree_on_the_sign": "yes"}, "the tetragonal phase's mean static permittivity": {"r²SCAN+rVV10": -21.0, "r²SCAN": -29.5, "PBEsol": -20.4, "LDA": -9.9, "HSE06": -16.2, "methods_agree_on_the_sign": "yes"}, "the monoclinic phase's mean static permittivity": {"r²SCAN+rVV10": 1.2, "r²SCAN": 1.3, "PBEsol": 1.1, "LDA": 0.9, "HSE06": 1.4, "methods_agree_on_the_sign": "yes"}}, "r²SCAN+rVV10_structure_of_the_polar_phase": {"cell_A": [[10.531, 0.0, 0.0], [0.0, 10.261, 0.0], [0.0, 0.0, 10.372]], "fractional_positions": {"La": "0.9996 0.0086 0.0015; 0.7515 0.4920 0.7350; 0.5026 0.5001 0.4905; 0.4999 0.2412 0.2494", "Zr": "0.9826 0.9920 0.5123; 0.0133 0.7576 0.7537; 0.9848 0.4952 0.9928; 0.9935 0.4944 0.4865; 0.0169 0.2628 0.7447; 0.9944 0.2622 0.2424; 0.7643 0.9940 0.7546; 0.7659 0.9922 0.2585; 0.7373 0.7619 0.0060; 0.7347 0.7620 0.5024; 0.7625 0.4964 0.2463; 0.7314 0.2651 0.9974; 0.4900 0.9885 0.0091; 0.4722 0.9751 0.4970; 0.5005 0.2484 0.7598; 0.2683 0.9893 0.7614; 0.2277 0.7557 0.5066; 0.2648 0.4948 0.7501; 0.2555 0.4935 0.2453; 0.2456 0.2620 0.0054; 0.2571 0.2590 0.5142", "Hf": "0.0145 0.7588 0.2476; 0.7597 0.2473 0.4805; 0.5197 0.7630 0.7635; 0.5127 0.7541 0.2482; 0.4853 0.4988 0.0001; 0.2565 0.9846 0.2417; 0.2349 0.7490 0.9949", "O": "0.8641 0.8582 0.8766; 0.8792 0.8512 0.6282; 0.8643 0.8659 0.3808; 0.8808 0.8588 0.1387; 0.9330 0.5975 0.8277; 0.8234 0.5895 0.5406; 0.9311 0.5949 0.3110; 0.8185 0.5975 0.0704; 0.8728 0.3445 0.8740; 0.9008 0.3502 0.6061; 0.8696 0.3678 0.3653; 0.8833 0.3695 0.1184; 0.9280 0.0979 0.8048; 0.8200 0.0889 0.5837; 0.9139 0.1174 0.3614; 0.8377 0.1275 0.1210; 0.6151 0.8992 0.8818; 0.6227 0.9160 0.6281; 0.6053 0.8740 0.3820; 0.6373 0.8928 0.1363; 0.6703 0.6678 0.8462; 0.5929 0.6683 0.6071; 0.6678 0.6476 0.3351; 0.5661 0.6611 0.0799; 0.5991 0.3823 0.8757; 0.6302 0.3099 0.6127; 0.6415 0.3772 0.3635; 0.6348 0.4007 0.1118; 0.6729 0.1522 0.8268; 0.6483 0.1134 0.3782; 0.5955 0.1399 0.0726; 0.3684 0.8563 0.8808; 0.3787 0.8599 0.6296; 0.3629 0.8528 0.3776; 0.3847 0.8629 0.1325; 0.4309 0.5960 0.8280; 0.3155 0.6069 0.5865; 0.4161 0.5969 0.3020; 0.3160 0.5927 0.0686; 0.3603 0.3581 0.8756; 0.3824 0.3603 0.6339; 0.3479 0.3683 0.3760; 0.3772 0.3708 0.1166; 0.4172 0.0979 0.8587; 0.3771 0.1159 0.6211; 0.3456 0.1042 0.3792; 0.3447 0.1058 0.1042; 0.1271 0.8813 0.8681; 0.1344 0.8950 0.6258; 0.1093 0.9036 0.3702; 0.1447 0.8689 0.1267; 0.1765 0.6503 0.8309; 0.0640 0.6586 0.5796; 0.1686 0.6476 0.3402; 0.0709 0.6496 0.0813; 0.1177 0.3892 0.8701; 0.1416 0.3958 0.6197; 0.1129 0.3636 0.3691; 0.1275 0.3820 0.1161; 0.1693 0.1419 0.8600; 0.1004 0.1464 0.5796; 0.1196 0.1271 0.1739"}}, "notes_on_the_results": {"doubts": ["In every method the polar cell lies 38 to 41% of the way from the pure phase to the tetragonal phase, so its piezoelectric constants can be far from an undistorted one's.", "In every method the tetragonal cell has distorted with the cell's own period, and only 43 to 52% of the Hf and Zr that could have eight bonds keep them. That can halve its permittivity."]}, "run_times": ["one phase's search with PET-MAD, and its r²SCAN+rVV10 relaxations in our DFT code, 6 runs (94 atoms): 759 to 4,204 s each on 8 vCPUs (AMD EPYC, Intel Xeon).", "r²SCAN+rVV10 relaxations and responses to fields and strains, for 3 phases, in our DFT code (94 atoms): 5,943 s on 16 vCPUs (Intel Xeon 6975P-C).", "the phases relaxed again in r²SCAN, in our DFT code, with steps from PET-MAD (94 atoms): 179 s on 8 vCPUs (AMD EPYC).", "r²SCAN relaxations and responses to fields and strains, for 3 phases, in our DFT code (94 atoms): 3,485 s on 16 vCPUs (Intel Xeon).", "the phases relaxed again in PBEsol, in our DFT code, with steps from PET-MAD (94 atoms): 373 s on 8 vCPUs (Intel Xeon).", "PBEsol relaxations and responses to fields and strains, for 3 phases, in our DFT code (94 atoms): 3,277 s on 16 vCPUs (Intel Xeon).", "the phases relaxed again in LDA, in our DFT code, with steps from PET-MAD (94 atoms): 187 s on 8 vCPUs (AMD EPYC).", "LDA relaxations and responses to fields and strains, for 3 phases, in our DFT code (94 atoms): 907 s on 16 vCPUs (AMD EPYC).", "HSE06 relaxations and responses to fields and strains, for 3 phases, in our DFT code (94 atoms): 468 s on one H100."]}